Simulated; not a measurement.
{"material": "amorphous Mg₀.₈Al₀.₂O₁.₁ on SiGe₃", "family": "amorphous insulators on silicon, germanium and other cubic channels", "design": {"channel": "SiGe3", "host": "Mg", "guest": "Al", "share": 0.2, "nitrogen": 0}, "what": "one cell of amorphous Mg₀.₈Al₀.₂O₁.₁", "formula": "Al12Mg48O66", "method": "Quenched from the melt with the learned potential PET-MAD, which also gave the vibrations, and relaxed with its cell in r²SCAN (our DFT code). The gap with vibrations is from one snapshot, so its difference from the gap at rest is noisy. A gap is at Γ. It passes over one filled level for every 20 anions, and up to as many empty ones that are spread over fewer than ten atoms. The optical permittivity is from r²SCAN in VASP.", "check_against_measurements": {"summary": "This method failed its check, against internal photoemission from one group on 12 channels and photoemission from seven groups on silicon. Between channels, a change in the insulator's conduction edge over the channel's valence edge was 0.68 eV off (root mean square), where 0.5 was allowed and predicting no change gives 0.70. A change of insulator was 0.69 eV off for electrons, against 0.64, and 0.87 for holes, against 0.92. Without silica, both were about twice as far off as predicting no change. Against internal photoemission, the conduction edges of insulators other than silica lay 0.5 eV too low on silicon, on average, and 0.5 eV too high on germanium. Barriers for holes were 0.7 eV too high on average, and Al₂O₃'s and HfO₂'s on silicon 0.9 to 2.3 eV too high. Nine of the alloy channels weren't compared, SiGe among them. The channel's gap, which the barrier for electrons subtracts, is unchecked, as are the density, the permittivity and the bonds.", "properties": {}}, "caveats": ["By our own rule, a cell is partly crystallised if its cations' strongest Bragg peak is over half a perfect crystal's. Glassy ones have 0.15 to 0.4 of it, and some lie between.", "The hybrid's gaps of these glasses can miss those of real films by about 2 eV either way. Silica's is 9.9 eV against a measured 8.9 (Afanas'ev and Stesmans, 2000)."], "quench_ps": 14.4, "partly_crystallised": false, "density_g_cm3": 2.886, "optical_permittivity_zz": 2.816, "gap_ev": {"r2scan": 3.4, "hse06": 4.391, "dielectric_dependent_pbe0": 6.112, "dielectric_dependent_pbe0_with_vibrations": 6.123}, "cations": {"Al": {"anions_around": 4.167, "median_bond_angstrom": 1.769}, "Mg": {"anions_around": 4.604, "median_bond_angstrom": 2.023}}, "largest_force_left_ev_angstrom": 0.016, "structure_from_learned_potential": {"lattice_angstrom": [[11.379, 0.0, 0.0], [0.0, 11.379, 0.0], [0.0, 0.0, 11.379]], "sites_fractional": [["Al", 0.1134, 0.7087, 0.0203], ["Mg", 0.3534, 0.2133, 0.0294], ["O", 0.4033, 0.6987, 0.9114], ["O", 0.0932, 0.1566, 0.7595], ["Mg", 0.0292, 0.3052, 0.824], ["Al", 0.9344, 0.5831, 0.7064], ["O", 0.7396, 0.7978, 0.9531], ["Mg", 0.01, 0.6966, 0.4489], ["Mg", 0.0109, 0.2153, 0.4093], ["O", 0.4586, 0.8059, 0.3672], ["O", 0.6814, 0.1922, 0.9943], ["O", 0.1251, 0.8445, 0.6524], ["Mg", 0.6948, 0.8381, 0.1389], ["O", 0.0302, 0.9421, 0.8629], ["Al", 0.8272, 0.163, 0.9521], ["O", 0.9186, 0.7353, 0.7529], ["Al", 0.2948, 0.7722, 0.8349], ["O", 0.1484, 0.7183, 0.8627], ["Mg", 0.2166, 0.3205, 0.2827], ["Mg", 0.1717, 0.0404, 0.8646], ["O", 0.2732, 0.3376, 0.1258], ["O", 0.5645, 0.6961, 0.5662], ["Mg", 0.7924, 0.3008, 0.4075], ["O", 0.645, 0.2475, 0.3081], ["O", 0.5284, 0.75, 0.1141], ["O", 0.8688, 0.1476, 0.3381], ["O", 0.4622, 0.2788, 0.6025], ["Mg", 0.2105, 0.6763, 0.5789], ["Mg", 0.6444, 0.3056, 0.1299], ["Mg", 0.6623, 0.9621, 0.8341], ["Mg", 0.8176, 0.6089, 0.303], ["Mg", 0.5534, 0.7849, 0.9428], ["O", 0.7797, 0.5686, 0.6821], ["O", 0.7725, 0.7257, 0.4325], ["O", 0.418, 0.484, 0.7654], ["Al", 0.496, 0.7999, 0.6545], ["Mg", 0.707, 0.5825, 0.524], ["Mg", 0.588, 0.4161, 0.3552], ["O", 0.3165, 0.9521, 0.2606], ["Mg", 0.0537, 0.9643, 0.5433], ["Mg", 0.4774, 0.1991, 0.3006], ["O", 0.3238, 0.5724, 0.2328], ["Mg", 0.3673, 0.3214, 0.737], ["Mg", 0.3555, 0.6593, 0.3792], ["Mg", 0.3693, 0.672, 0.0911], ["O", 0.1206, 0.1262, 0.5073], ["O", 0.2213, 0.0982, 0.0186], ["Mg", 0.4658, 0.8777, 0.209], ["O", 0.4064, 0.095, 0.4166], ["Mg", 0.6493, 0.5561, 0.0926], ["O", 0.3337, 0.5634, 0.5195], ["Mg", 0.7331, 0.4664, 0.8726], ["O", 0.7174, 0.2463, 0.5598], ["Mg", 0.952, 0.0578, 0.2176], ["O", 0.9812, 0.6479, 0.2887], ["O", 0.6039, 0.9769, 0.2071], ["Mg", 0.9392, 0.4607, 0.0287], ["O", 0.7508, 0.4742, 0.3763], ["Mg", 0.2266, 0.082, 0.3672], ["O", 0.078, 0.9359, 0.2085], ["Al", 0.4559, 0.5498, 0.8954], ["O", 0.1866, 0.7014, 0.3995], ["O", 0.5783, 0.4621, 0.528], ["O", 0.936, 0.3258, 0.5136], ["Mg", 0.7264, 0.0768, 0.5923], ["Al", 0.3873, 0.937, 0.4213], ["O", 0.7709, 0.6696, 0.1471], ["Mg", 0.0981, 0.2051, 0.0825], ["Al", 0.8421, 0.6964, 0.0097], ["O", 0.8388, 0.9289, 0.1713], ["O", 0.689, 0.9694, 0.459], ["Mg", 0.3137, 0.3987, 0.4863], ["O", 0.0436, 0.6025, 0.5882], ["O", 0.6631, 0.356, 0.7576], ["O", 0.5916, 0.0824, 0.7233], ["O", 0.0672, 0.3474, 0.9834], ["O", 0.3096, 0.0977, 0.6784], ["O", 0.8882, 0.0013, 0.6126], ["O", 0.2361, 0.7831, 0.0756], ["O", 0.9421, 0.1277, 0.0534], ["O", 0.2387, 0.9343, 0.4711], ["O", 0.9772, 0.4347, 0.7291], ["Mg", 0.5764, 0.0733, 0.0687], ["Mg", 0.2812, 0.9245, 0.644], ["O", 0.8682, 0.5768, 0.9176], ["Mg", 0.4246, 0.0468, 0.8274], ["Mg", 0.8375, 0.8865, 0.4823], ["Mg", 0.9354, 0.0629, 0.7665], ["O", 0.1186, 0.1835, 0.2654], ["O", 0.3896, 0.3513, 0.3294], ["O", 0.3752, 0.5016, 0.0197], ["Mg", 0.7123, 0.0687, 0.314], ["Mg", 0.0678, 0.4273, 0.5565], ["O", 0.4222, 0.2197, 0.8708], ["O", 0.7651, 0.4159, 0.0511], ["O", 0.2974, 0.9254, 0.8295], ["O", 0.2188, 0.3324, 0.6279], ["O", 0.6059, 0.5768, 0.922], ["Mg", 0.4667, 0.5597, 0.6179], ["O", 0.5993, 0.8132, 0.7676], ["Mg", 0.7441, 0.711, 0.7848], ["Mg", 0.1405, 0.5733, 0.2798], ["Al", 0.0461, 0.813, 0.7803], ["Mg", 0.4612, 0.1083, 0.5867], ["O", 0.0982, 0.567, 0.0809], ["O", 0.8102, 0.0226, 0.8849], ["Mg", 0.9548, 0.812, 0.224], ["O", 0.5296, 0.9671, 0.9456], ["Mg", 0.8428, 0.3268, 0.6657], ["O", 0.1513, 0.4257, 0.3934], ["Mg", 0.6161, 0.8093, 0.441], ["Al", 0.185, 0.1812, 0.6365], ["Mg", 0.9125, 0.9406, 0.0007], ["Al", 0.6031, 0.3366, 0.6137], ["O", 0.8734, 0.2315, 0.8194], ["O", 0.485, 0.2014, 0.131], ["O", 0.5497, 0.4526, 0.1859], ["O", 0.3477, 0.7475, 0.6863], ["O", 0.4523, 0.9254, 0.5734], ["Al", 0.3936, 0.4383, 0.1803], ["O", 0.9737, 0.7731, 0.0407], ["Mg", 0.2198, 0.9525, 0.1167], ["O", 0.9924, 0.8645, 0.4172], ["Mg", 0.5966, 0.2217, 0.8407], ["Mg", 0.1612, 0.8567, 0.3376], ["Mg", 0.2026, 0.4493, 0.0195]]}, "structure_after_r2scan": {"lattice_angstrom": [[11.333, 0.03, 0.01], [0.03, 11.481, 0.013], [0.01, 0.013, 11.259]], "sites_fractional": [["Al", 0.1124, 0.7081, 0.0213], ["Mg", 0.3526, 0.213, 0.0298], ["O", 0.4024, 0.6986, 0.9117], ["O", 0.0919, 0.1542, 0.7592], ["Mg", 0.0291, 0.303, 0.8211], ["Al", 0.9325, 0.5837, 0.7131], ["O", 0.7391, 0.7988, 0.9535], ["Mg", 0.0109, 0.6981, 0.4527], ["Mg", 0.012, 0.2174, 0.4099], ["O", 0.4573, 0.8061, 0.3659], ["O", 0.6821, 0.1924, 0.9955], ["O", 0.1239, 0.8469, 0.652], ["Mg", 0.6949, 0.8383, 0.138], ["O", 0.0308, 0.9417, 0.8644], ["Al", 0.8274, 0.1622, 0.9521], ["O", 0.9158, 0.7386, 0.7488], ["Al", 0.2937, 0.7726, 0.8351], ["O", 0.1468, 0.7196, 0.8623], ["Mg", 0.218, 0.3206, 0.2834], ["Mg", 0.1724, 0.0392, 0.8628], ["O", 0.2734, 0.3388, 0.125], ["O", 0.5635, 0.6954, 0.5643], ["Mg", 0.7916, 0.2989, 0.4065], ["O", 0.6472, 0.2487, 0.3061], ["O", 0.5289, 0.7487, 0.1148], ["O", 0.8706, 0.1476, 0.3395], ["O", 0.4581, 0.2796, 0.6009], ["Mg", 0.2112, 0.6721, 0.5818], ["Mg", 0.6466, 0.3075, 0.1282], ["Mg", 0.663, 0.9606, 0.8348], ["Mg", 0.8205, 0.6084, 0.303], ["Mg", 0.552, 0.7851, 0.9426], ["O", 0.777, 0.5688, 0.6859], ["O", 0.7732, 0.7251, 0.4337], ["O", 0.4164, 0.4839, 0.7655], ["Al", 0.495, 0.7993, 0.6531], ["Mg", 0.7073, 0.5813, 0.5241], ["Mg", 0.5887, 0.4156, 0.3538], ["O", 0.3181, 0.9542, 0.2571], ["Mg", 0.0544, 0.9657, 0.541], ["Mg", 0.4801, 0.1996, 0.3016], ["O", 0.3247, 0.571, 0.235], ["Mg", 0.3657, 0.3232, 0.7397], ["Mg", 0.3574, 0.6584, 0.3814], ["Mg", 0.3696, 0.6707, 0.0929], ["O", 0.1218, 0.1269, 0.5061], ["O", 0.2216, 0.0982, 0.0175], ["Mg", 0.4652, 0.8779, 0.2054], ["O", 0.407, 0.0949, 0.4157], ["Mg", 0.651, 0.5565, 0.0913], ["O", 0.3335, 0.5603, 0.5212], ["Mg", 0.7333, 0.4706, 0.8658], ["O", 0.7138, 0.2448, 0.5587], ["Mg", 0.9552, 0.0595, 0.219], ["O", 0.9838, 0.6499, 0.2903], ["O", 0.6032, 0.9757, 0.2073], ["Mg", 0.9406, 0.4626, 0.0231], ["O", 0.752, 0.4743, 0.3748], ["Mg", 0.2264, 0.081, 0.3636], ["O", 0.0788, 0.9373, 0.2093], ["Al", 0.4553, 0.5516, 0.8948], ["O", 0.1881, 0.7017, 0.4029], ["O", 0.5784, 0.4615, 0.5278], ["O", 0.9344, 0.3257, 0.5144], ["Mg", 0.7259, 0.077, 0.5911], ["Al", 0.3881, 0.9382, 0.4192], ["O", 0.7715, 0.6696, 0.1469], ["Mg", 0.0984, 0.2061, 0.0808], ["Al", 0.8436, 0.6982, 0.0094], ["O", 0.8372, 0.9317, 0.1757], ["O", 0.69, 0.9673, 0.4588], ["Mg", 0.3159, 0.3966, 0.4896], ["O", 0.0434, 0.6016, 0.5929], ["O", 0.6612, 0.3554, 0.757], ["O", 0.5911, 0.0822, 0.7234], ["O", 0.069, 0.3474, 0.9804], ["O", 0.3087, 0.095, 0.6791], ["O", 0.8873, 0.0004, 0.6134], ["O", 0.2346, 0.7807, 0.0797], ["O", 0.9432, 0.1282, 0.0537], ["O", 0.2385, 0.9355, 0.4688], ["O", 0.9724, 0.4345, 0.7318], ["Mg", 0.5767, 0.0744, 0.07], ["Mg", 0.2811, 0.9233, 0.6425], ["O", 0.8711, 0.5817, 0.913], ["Mg", 0.425, 0.0466, 0.8276], ["Mg", 0.8373, 0.8832, 0.4881], ["Mg", 0.9355, 0.0619, 0.767], ["O", 0.1188, 0.1853, 0.2639], ["O", 0.391, 0.3513, 0.3299], ["O", 0.3758, 0.5021, 0.0198], ["Mg", 0.7176, 0.063, 0.3106], ["Mg", 0.0653, 0.4274, 0.5587], ["O", 0.4221, 0.2192, 0.8704], ["O", 0.7666, 0.4188, 0.0464], ["O", 0.2991, 0.9239, 0.8312], ["O", 0.2158, 0.3306, 0.6323], ["O", 0.6061, 0.5796, 0.919], ["Mg", 0.4677, 0.5597, 0.6187], ["O", 0.5987, 0.8142, 0.7663], ["Mg", 0.7424, 0.7121, 0.7851], ["Mg", 0.1419, 0.5724, 0.284], ["Al", 0.0436, 0.8143, 0.7797], ["Mg", 0.4599, 0.1087, 0.5865], ["O", 0.0969, 0.566, 0.0777], ["O", 0.8097, 0.0226, 0.8874], ["Mg", 0.9541, 0.815, 0.2295], ["O", 0.5295, 0.967, 0.9479], ["Mg", 0.8396, 0.3253, 0.6659], ["O", 0.1504, 0.4242, 0.3949], ["Mg", 0.6162, 0.8097, 0.4392], ["Al", 0.1853, 0.18, 0.6368], ["Mg", 0.9139, 0.9418, 0.0033], ["Al", 0.6, 0.3358, 0.6128], ["O", 0.8728, 0.2293, 0.8177], ["O", 0.4849, 0.2023, 0.1309], ["O", 0.5505, 0.453, 0.184], ["O", 0.3467, 0.7476, 0.6851], ["O", 0.4525, 0.925, 0.573], ["Al", 0.3941, 0.4384, 0.1799], ["O", 0.9734, 0.775, 0.043], ["Mg", 0.2192, 0.9515, 0.1137], ["O", 0.9914, 0.8638, 0.4171], ["Mg", 0.5972, 0.221, 0.8408], ["Mg", 0.1643, 0.8547, 0.3366], ["Mg", 0.2032, 0.4497, 0.0172]]}, "run_times": ["r²SCAN and HSE06 on the channel's crystal in our DFT code (8 atoms): 227 s on 16 vCPUs (AMD EPYC).", "melt, quench and vibrations of the glass with PET-MAD, 6 runs (126 atoms): 2,616 to 4,400 s each on 4 vCPUs (AMD EPYC).", "r²SCAN relaxation of the glass in our DFT code, 6 runs (126 atoms): 61 to 354 s each on 16 vCPUs (AMD EPYC, Intel Xeon).", "levels of the glass in our DFT code, once with HSE06 and twice with dielectric-dependent PBE0, 6 runs (126 atoms): 252 to 393 s each on 16 vCPUs (AMD EPYC, Intel Xeon).", "melt and quench of the insulator on the channel with PET-MAD, 10 runs (251 atoms): 642 to 1,968 s each on 16 vCPUs (AMD EPYC, Intel Xeon).", "r²SCAN relaxation of the stack in our DFT code, 10 runs (251 atoms): 176 to 563 s each on 16 vCPUs (AMD EPYC, Intel Xeon)."]}